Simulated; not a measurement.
{"formula": "CaAu", "space_group": "Cmcm", "property": "electric field gradients and quadrupole couplings", "method": {"name": "r²SCAN", "program": "dft", "known_error": "These runs use's own PAW data, which differ from the ground state's."}, "notes": ["The gradients are for atoms at rest. Vzz is the tensor's principal value of largest size. A coupling is the size of eQVzz/h, for the isotope's tabulated quadrupole moment Q (Stone, IAEA, INDC(NDS)-0833, 2021).", "Spin–orbit coupling is left out, which can move the gradients at and beside Au. In our tests it moved some heavy elements' by next to nothing, and Bi's in Bi₂Se₃ by over half."], "caution": "Some of these results are doubtful; see the notes after them.", "structure": {"cell": {"a": 3.99, "b": 11.037, "c": 4.58}, "sites": [["Ca", "4c", 0, 0.14, 0.25], ["Au", "4c", 0, 0.4197, 0.25]], "relaxed_in": "r²SCAN", "starting_structure": "a calculated one from the Materials Project"}, "values": {"sites": {"Ca": {"Vzz_1e21_V_per_m2": -0.32, "asymmetry": 0.97, "isotope": "43Ca", "quadrupole_coupling_size_MHz": 0.317, "highest_NQR_line_MHz": 0.061}, "Au": {"Vzz_1e21_V_per_m2": 14.1, "asymmetry": 0.54, "Vzz_axis": "along a", "isotope": "197Au", "quadrupole_coupling_size_MHz": 187, "highest_NQR_line_MHz": 97.9}}}, "ground_state": {"method": "r²SCAN", "program": "dft", "energy_above_hull_meV_per_atom": 0, "magnetic_order": "none"}, "notes_on_the_results": {"notes": ["By Löwdin's projections in the DFT code, Au's d orbitals hold 9.72 electrons, and dxy + dx²−y² − (dxz + dyz)/2 − dz² is −0.01, with z along the axis of Vzz. These counts move charge from anions to cations, so they compare only between sites with like neighbours, and to about 0.03 electron. A positive imbalance makes Vzz more positive, but uneven p orbitals, which aren't counted, often outweigh it.", "The gradient at Au is less sure than the known error says. Those of linear gold(I) were 11 to 38% too small, and those of square-planar gold(III) up to 1.9 mm/s off, most of all where the measured one is near zero.", "At Ca, a coarser mesh of k-points may change the gradient by up to a quarter, or by 0.04 × 10²¹ V/m² where it is small.", "Where the asymmetry is near 1, Vzz's sign and axis say little."]}, "run_times": {"this_property": ["r²SCAN single point with electric field gradients (4 atoms, 10,164 k-points): 1.7 min on 4 vCPUs (Intel Xeon).", "r²SCAN single point with electric field gradients on a coarser k-mesh as a check (4 atoms, 3,900 k-points): 54 s on 4 vCPUs (Intel Xeon).", "r²SCAN single point (4 atoms, 2,112 k-points): 20 s on 4 vCPUs (AMD EPYC).", "Together these used 12 vCPU-minutes."]}}